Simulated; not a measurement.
{"formula": "W2Mn21C6", "space_group": "Fm-3m", "property": "relaxed structure and formation energy", "method": {"name": "r²SCAN", "program": "dft", "known_error": "On magnetic metals in our tests, it missed measured formation enthalpies by 0.08 eV per atom and volumes by 2% on average. Its competing phases and elements may have used any of our builds. Put on one zero, their energies agreed within 0.13 meV per atom in nine of ten, but about one magnetic run in fifty ended in another state."}, "notes": ["A learned potential took the relaxation's first steps, and DFT finished it. No distortion of lower symmetry was looked for, except any that an order of spins or orbitals brings, so the crystal may be unstable against one.", "The values with spin–orbit coupling rest on a further run, with no atom moved and the spins started along c. All the others leave it out.", "The hull is built from a list of measured and predicted phases of these elements, in the same method. Most of those were relaxed by a learned potential and then loosely by DFT, which in a few left the potential's cell as it was.", "In our tests the cohesive energies of 22 transition metals missed by 0.4 eV per atom on average, and a compound carries its elements' errors in proportion.", "The states at the Fermi level are averaged over about 0.1 eV.", "A label such as Mn1 counts that element's sites, in the structure's order.", "Our list of phases has no other structure of this formula, so none was compared.", "A non-collinear magnetic order, of which none was calculated, may be lower.", "r²SCAN can give a metal moments that are too large, or that the real one lacks, and can choose the wrong order.", "r²SCAN's large moments on Mn made several metals' volumes over 5% too large in our tests."], "caution": "Some of these results are doubtful; see the notes after them.", "values": {"formation_energy_eV_per_atom": 0.025, "energy_above_hull_meV_per_atom": 102, "cohesive_energy_eV_per_atom": 4.44, "band_gap_eV": 0.0, "states_at_fermi_level_per_eV_per_atom": 0.41, "unenhanced_sommerfeld_coefficient_mJ_per_K2_per_mol_of_atoms": 0.97, "density_g_per_cm3": 8.69, "volume_Å3_per_atom": 10.51, "magnetic_order": "ferrimagnetic", "kind_of_order_is_decided_in_this_method": false, "net_moment_μB_per_formula_unit": 14.95, "formation_energy_with_spin_orbit_eV_per_atom": 0.026, "band_gap_with_spin_orbit_eV": 0.0, "states_at_fermi_level_with_spin_orbit_per_eV_per_atom": 0.42, "dimensions_of_bonding": 3, "is_polar": false, "nearest_neighbours_Å": {"Mn–C": 2.07, "Mn–Mn": 2.4, "W–Mn": 2.48}, "neighbours": {"W": "16 Mn (4 at 2.48 and 12 at 2.93 Å)", "Mn1": "12 Mn at 2.57 Å [cuboctahedron]", "Mn2": "3 C at 2.07 Å, 9 Mn (3 at 2.47 and 6 at 2.66 Å) and 1 W at 2.48 Å", "Mn3": "2 C at 2.17 Å (156° apart), 10 Mn (1 at 2.40, 5 at 2.57 and 4 at 2.66 Å) and 2 W at 2.93 Å", "C": "8 Mn (4 at 2.07 and 4 at 2.17 Å) [CMn₈ square antiprism]"}, "lowest_mixture_of_other_formulas": [{"formula": "Mn4C", "space_group": "Pm-3m", "share_of_atoms": 0.905, "formation_energy_eV_per_atom": -0.076, "structure_is_from": "our own calculations"}, {"formula": "WC", "space_group": "P-6m2", "share_of_atoms": 0.052, "formation_energy_eV_per_atom": -0.177, "structure_is_from": "the Materials Project"}, {"formula": "W", "share_of_atoms": 0.043}], "energy_above_that_mixture_meV_per_atom": 102}, "structure": {"cell": {"a": 10.681}, "sites": [["W", "8c", 0.25, 0.25, 0.25], ["Mn", "4a", 0, 0, 0], ["Mn", "32f", 0.3842, 0.3842, 0.3842], ["Mn", "48h", 0, 0.1704, 0.1704], ["C", "24e", 0.2805, 0, 0]], "relaxed_in": "r²SCAN", "before_relaxation": {"source": "a calculated one from the Alexandria database", "space_group": "Fm-3m", "cell": {"a": 10.47}, "sites": [["W", "8c", 0.25, 0.25, 0.25], ["Mn", "4a", 0, 0, 0], ["Mn", "32f", 0.3843, 0.3843, 0.3843], ["Mn", "48h", 0, 0.1687, 0.1687], ["C", "24e", 0.274, 0, 0]]}}, "notes_on_the_results": {"notes": ["Through its 3 C, Mn2 shares edges with 3 Mn, and corners with 15 Mn (Mn–C–Mn 78 to 142°). Through its 2 C, Mn3 shares corners with 14 Mn (Mn–C–Mn 73 to 142°). That count leaves out W.", "The formation energy is relative to bcc W, antiferromagnetic δ-Mn (lower in r²SCAN than its usual form) and graphite.", "The relaxed crystal is itself among the listed phases, one from Alexandria.", "The magnetic order is undecided, since the lowest states are too close to rank with confidence.", "In its magnetic order, a distortion strains the crystal by up to 0.7% and shifts atoms by up to 0.08 Å, which is averaged out in the structure that is given."]}, "run_times": {"relaxation_and_ground_state": ["The learned potential PET-OMat, first guess at the structure, which DFT may not use (29 atoms): 12 s on 4 vCPUs (AMD EPYC).", "r²SCAN single point, 2 runs (29 atoms, spin-polarised): 79 s (3×3×3 k-mesh) and 81 s (5×5×5 k-mesh, light settings) on 4 vCPUs (Intel Xeon).", "r²SCAN single point, 3 runs (29 atoms, spin-polarised, light settings): from 21 s (128 k-points) to 47 s (5×5×5 k-mesh) on 16 vCPUs, summing to 1.8 min.", "r²SCAN relaxation, 11 runs (spin-polarised): from 33 s (29 atoms, 5×5×5 k-mesh, 7 steps) to 17 min (29 atoms, 5×5×5 k-mesh, 16 steps) on 16 vCPUs, summing to 40 min.", "r²SCAN single point, 7 runs (29 atoms): from 13 s (5×5×5 k-mesh, light settings) to 2.2 min (3×3×3 k-mesh, spin-polarised) on 4 vCPUs (Intel Xeon), summing to 4.6 min.", "r²SCAN single point, 97 runs (spin-polarised): from 6 s to 11 min (both of those: 29 atoms, 5×5×5 k-mesh, light settings) on 16 vCPUs, summing to 3.4 h.", "r²SCAN single point with band energies (29 atoms, 300 k-points, bands at 239 k-points, spin-polarised): 5.8 min on 16 vCPUs (Intel Xeon).", "r²SCAN single point with density of states (29 atoms, 4×4×4 k-mesh, 8×8×8 k-mesh for the density of states, spin-polarised): 2.5 min on 16 vCPUs (Intel Xeon).", "r²SCAN+SOC single point with density of states (29 atoms, 4×4×4 k-mesh, 8×8×8 k-mesh for the density of states): 9.5 min on 16 vCPUs (Intel Xeon).", "Together these used 70 vCPU-hours."]}}